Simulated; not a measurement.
{"formula": "La3AuGeS7", "space_group": "P6_3", "property": "relaxed structure and formation energy", "method": {"name": "r²SCAN", "program": "dft", "known_error": "On compounds other than oxides and halides in our tests, it missed measured formation enthalpies by 0.06 eV per atom and volumes by 1.6% on average. Its competing phases and elements may have used any of our builds. Put on one zero, their energies agreed within 0.13 meV per atom in nine of ten, but about one magnetic run in fifty ended in another state."}, "notes": ["A learned potential took the relaxation's first steps, and DFT finished it. No distortion of lower symmetry was looked for, except any that an order of spins or orbitals brings, so the crystal may be unstable against one.", "The values with spin–orbit coupling rest on a further run, with no atom moved. All the others leave it out.", "The hull is built from a list of measured and predicted phases of these elements, in the same method. Most of those were relaxed by a learned potential and then loosely by DFT, which in a few left the potential's cell as it was.", "In our tests the cohesive energies of 22 transition metals missed by 0.4 eV per atom on average, and a compound carries its elements' errors in proportion.", "A label such as S1 counts that element's sites, in the structure's order.", "Our list of phases has no other structure of this formula, so none was compared.", "The gap in r²SCAN is typically 20 to 30% too narrow, by our tests.", "With spin–orbit coupling a gap in r²SCAN is usually too narrow, so it needn't be nearer the real one than the gap without."], "structure": {"cell": {"a": 10.455, "c": 5.931}, "sites": [["La", "6c", 0.1245, 0.358, 0], ["Au", "2a", 0, 0, 0.4753], ["Ge", "2b", "1/3", "2/3", 0.5855], ["S", "2b", "1/3", "2/3", 0.2163], ["S", "6c", 0.0913, 0.2642, 0.486], ["S", "6c", 0.1104, 0.5874, 0.7353]], "relaxed_in": "r²SCAN", "before_relaxation": {"source": "a guess, made by putting other elements into another crystal's structure, and relaxing or resizing it with learned potentials", "space_group": "P6_3", "cell": {"a": 10.458, "c": 5.923}, "sites": [["La", "6c", 0.1221, 0.3567, 0], ["Au", "2a", 0, 0, 0.4706], ["Ge", "2b", "1/3", "2/3", 0.5846], ["S", "2b", "1/3", "2/3", 0.2154], ["S", "6c", 0.0905, 0.2652, 0.485], ["S", "6c", 0.1109, 0.5889, 0.7364]]}}, "values": {"formation_energy_eV_per_atom": -1.755, "energy_above_hull_meV_per_atom": 0, "cohesive_energy_eV_per_atom": 5.07, "band_gap_eV": 2.14, "gap_is_direct": true, "least_direct_gap_eV": 2.14, "density_g_per_cm3": 5.39, "volume_Å3_per_atom": 23.39, "magnetic_order": "none", "formation_energy_with_spin_orbit_eV_per_atom": -1.756, "band_gap_with_spin_orbit_eV": 2.01, "least_direct_gap_with_spin_orbit_eV": 2.01, "dimensions_of_bonding": 3, "is_polar": true, "nearest_neighbours_Å": {"Ge–S": 2.19, "Au–S": 2.43, "La–S": 2.93}, "neighbours": {"La": "8 S at 2.93 to 3.17 Å and 1 Au at 3.29 Å", "Au": "3 S at 2.43 Å, 2 Au at 2.97 Å and 3 La at 3.29 Å [AuS₃ trigonal plane]", "Ge": "4 S (1 at 2.19 and 3 at 2.23 Å) [GeS₄ tetrahedron, angles 105 to 113°]", "S1": "1 Ge at 2.19 Å and 3 La at 3.13 Å", "S2": "1 Au at 2.43 Å and 4 La at 2.95 to 3.17 Å", "S3": "1 Ge at 2.23 Å and 3 La (1 at 2.93, 1 at 3.05 and 1 at 3.12 Å)"}, "shortest_distances_of_other_pairs_Å": {"La–Ge": 3.77}, "lowest_mixture_of_other_formulas": [{"formula": "La2GeS5", "space_group": "P2_1/c", "share_of_atoms": 0.667, "formation_energy_eV_per_atom": -1.771, "structure_is_from": "the Materials Project"}, {"formula": "La2S3", "space_group": "Pnma", "share_of_atoms": 0.208, "formation_energy_eV_per_atom": -2.517, "structure_is_from": "the Materials Project"}, {"formula": "Au2S", "space_group": "Pn-3m", "share_of_atoms": 0.125, "formation_energy_eV_per_atom": -0.112, "structure_is_from": "the Materials Project"}], "energy_above_that_mixture_meV_per_atom": -36}, "notes_on_the_results": {"notes": ["Through its 8 S, La shares faces with 2 La, edges with 4 La, 1 Au and 1 Ge, and corners with 6 La, 2 Au and 2 Ge. Through its 3 S, Au shares edges with 3 La, and corners with 6 La. Through its 4 S, Ge shares edges with 3 La, and corners with 6 La.", "The formation energy is relative to double hcp La, fcc Au, diamond Ge and orthorhombic S₈.", "The relaxed crystal is itself among the listed phases, one built by analogy with a form of La₃AgGeS₇.", "No moments survive from a start with parallel spins.", "The band gap is direct, at K. The valence bands are as high at M, to within 0.01 eV."]}, "run_times": {"relaxation_and_ground_state": ["The learned potential PET-MAD, first guess at the structure, which DFT may not use (24 atoms): 16 s on 4 vCPUs (Intel Xeon).", "r²SCAN single point, 2 runs (24 atoms): 26 s (16 k-points) and 61 s (36 k-points, spin-polarised) on 4 vCPUs (AMD EPYC).", "r²SCAN single point (24 atoms, 112 k-points): 20 s on 16 vCPUs (AMD EPYC).", "r²SCAN relaxation (24 atoms, 36 k-points, 6 steps): 21 s on 16 vCPUs (AMD EPYC).", "r²SCAN single point with band energies, 2 runs (24 atoms, 36 k-points): 31 s (bands at 36 k-points) and 50 s (bands at 30 k-points) on 16 vCPUs (AMD EPYC).", "r²SCAN+SOC single point with band energies, 2 runs (24 atoms, 16 k-points): 45 s (with a search for the band edges over many further k-points) and 55 s (bands at 8 k-points) on 16 vCPUs (AMD EPYC).", "Together these used 66 vCPU-minutes."]}}